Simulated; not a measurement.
{"material": "amorphous Hf₄₃Ti₃₁Zr₂₆ oxide", "family": "amorphous high-κ oxides", "design": {"base": "Hf", "second": "Ti", "second_percent": 31, "third": "Zr", "third_percent": 26, "fourth": null, "fourth_percent": 0, "nitrogen": 0}, "nominal_atomic_percent": {"Hf": 14.33, "O": 66.67, "Ti": 10.33, "Zr": 8.67}, "method": "One cell of this glass, which learned potentials quenched from the melt and DFT then relaxed. One cell's values scatter about the glass's. Springs kept the hot anions from pairing. So fast a quench leaves more disorder than a real glass has, and the composition may really crystallise or unmix. VASP then calculated the cells in r²SCAN+rVV10 at one k-point, without spin. A cell counts as relaxed if no force is over 0.15 eV/Å. A learned potential proposes how the ions follow a strain or a field, and directions in which it slides are pinned. That can leave one cell's modulus a fifth too high. The moduli are Voigt's averages, an upper bound. Neighbours are counted within 1.32 times the cation's usual distance to its three nearest anions, and their means are over the cations. The mean bond length averages each kind of bond's median. The formation energy is from the elements' crystals and molecules, whose runs had their own cutoff and k-meshes, with no correction. The electrons' responses are plain r²SCAN's. The spectrum is of independent electrons on a finer mesh, with the empty bands raised by HSE06's shift. Tauc's line is fitted where α is 30,000 to 200,000 per cm, and no gap is given where it ends well below the cells' lowest transitions. The index is at 633 nm, from ε∞ in a finite field, with that spectrum's dispersion.", "check_against_measurements": {"summary": "Against measurements on dense films and bulk glasses of oxides and oxynitrides, this method's mean error, and its root-mean-square error in a change, were: density 1% low and 5% (45 cases); Young's modulus 18% low and 21% (29 cases); index 1% high and 3% (34 cases); dielectric constant κ 3% low and 37% (76 cases); Tauc gap 13% low and 23% (31 cases, and 1 with no value). Over amorphous materials of all sorts, they were 1% high and 2% for 50 bond lengths, and 1% high and 13% for 53 coordination numbers. No formation energy or thermal conductivity was compared.", "properties": {"density": {"bar": "met", "least_change_taken_as_resolved": "12%"}, "Young's modulus": {"bar": "missed, with an error in a change of 21% (23% among films), against a bar of 11% and 64% for predicting no change", "least_change_taken_as_resolved": "26%"}, "refractive index": {"bar": "missed, with an error in a change of 4.1% among films, against a bar of 3.5% and 19% for predicting no change", "least_change_taken_as_resolved": "7%"}, "dielectric constant κ": {"bar": "missed, with an error in a change of 37% (45% among films), against a bar of 15% and 90% for predicting no change", "least_change_taken_as_resolved": "57%"}, "Tauc gap": {"bar": "missed, with an error in a change of 23%, against a bar of 9% and 39% for predicting no change", "least_change_taken_as_resolved": "26%"}, "mean bond length": {"bar": "missed, with an error in a change of 2.7% among films, against a bar of 2% and 22% for predicting no change", "least_change_taken_as_resolved": "4%"}, "mean coordination number": {"bar": "missed, with an error in a change of 13% (15% among films), against a bar of 10% and 69% for predicting no change", "least_change_taken_as_resolved": "17%"}}}, "atoms_in_the_cell": {"Hf": 14, "O": 66, "Ti": 10, "Zr": 9}, "density_g_per_cm3": 6.993, "youngs_modulus_gpa": 160.115, "mean_coordination": 6.394, "mean_bond_length_angstrom": 2.077, "formation_energy_ev_per_atom": -3.596, "bulk_modulus_gpa": 132.51, "shear_modulus_gpa": 61.649, "failures": [], "structure_from_the_learned_potential": {"cubic_cell_side_angstrom": 10.536, "positions_angstrom": {"Hf": [[2.613, 5.146, 2.598], [10.205, 3.764, 0.499], [9.335, 6.358, 2.316], [9.941, 1.144, 2.575], [2.471, 10.163, 4.281], [10.201, 10.278, 7.306], [7.547, 1.852, 5.581], [1.951, 8.312, 1.585], [4.924, 3.357, 0.552], [7.912, 5.286, 5.835], [7.53, 9.094, 2.628], [5.774, 4.897, 3.405], [4.941, 10.14, 0.647], [0.29, 6.718, 8.149]], "O": [[9.168, 9.398, 5.822], [0.436, 7.204, 6.172], [3.238, 0.86, 6.044], [1.14, 9.662, 0.243], [6.244, 3.138, 2.236], [6.154, 6.049, 5.057], [9.089, 3.405, 9.353], [0.567, 5.171, 9.886], [8.809, 10.257, 9.006], [6.522, 6.794, 9.782], [0.184, 2.546, 3.734], [9.162, 7.109, 9.319], [6.698, 2.51, 7.52], [6.362, 4.044, 9.74], [1.0, 10.5, 2.734], [3.337, 9.782, 2.073], [3.865, 3.529, 6.56], [4.176, 6.45, 3.468], [3.138, 0.458, 9.918], [4.262, 1.58, 1.233], [5.645, 0.994, 5.105], [3.601, 6.446, 6.081], [9.26, 8.133, 3.527], [4.045, 9.118, 4.983], [8.961, 3.475, 5.66], [9.301, 5.496, 4.227], [8.194, 1.084, 3.743], [5.177, 5.291, 1.341], [1.608, 8.186, 3.635], [3.759, 8.567, 10.336], [1.036, 3.549, 6.038], [0.936, 9.913, 5.541], [3.551, 9.133, 7.776], [6.453, 3.506, 4.882], [1.738, 5.192, 4.448], [0.089, 7.579, 1.255], [1.478, 0.247, 8.03], [1.32, 2.751, 8.648], [5.731, 8.33, 1.633], [4.033, 3.203, 9.2], [4.918, 0.815, 7.933], [3.968, 3.903, 3.542], [6.754, 5.166, 7.539], [7.24, 6.126, 2.662], [0.646, 2.026, 1.043], [2.016, 7.295, 9.185], [6.264, 0.1, 2.214], [6.478, 1.507, 0.033], [9.258, 1.487, 7.044], [8.137, 7.818, 1.127], [6.047, 9.576, 9.528], [2.944, 1.452, 3.519], [6.636, 8.617, 4.39], [4.324, 5.8, 8.775], [8.214, 7.14, 6.457], [2.62, 6.491, 1.122], [7.011, 10.454, 6.748], [1.792, 5.263, 7.739], [2.888, 3.944, 0.905], [0.266, 8.756, 8.538], [9.425, 5.179, 7.532], [5.697, 8.314, 6.863], [8.865, 10.253, 1.445], [8.681, 5.18, 0.721], [0.421, 4.871, 2.259], [8.79, 2.511, 1.517]], "Ti": [[0.086, 4.109, 4.483], [0.089, 8.332, 4.855], [7.436, 8.652, 5.997], [7.178, 1.688, 1.787], [4.715, 7.322, 4.989], [2.564, 4.912, 6.182], [2.222, 9.281, 9.083], [4.898, 10.212, 6.506], [6.391, 6.767, 1.064], [5.55, 3.894, 8.103]], "Zr": [[4.869, 7.758, 8.733], [2.94, 1.659, 8.133], [2.6, 5.335, 9.783], [8.071, 5.337, 9.238], [4.22, 2.32, 4.838], [2.332, 1.01, 1.363], [9.597, 8.85, 10.444], [6.999, 0.678, 8.722], [10.221, 3.237, 7.594]]}}, "structure_relaxed_by_dft": {"cubic_cell_side_angstrom": 10.485, "positions_angstrom": {"Hf": [[2.579, 5.072, 2.537], [10.13, 3.717, 0.476], [9.279, 6.291, 2.271], [9.882, 1.123, 2.541], [2.458, 10.109, 4.247], [10.13, 10.221, 7.256], [7.553, 1.858, 5.61], [1.987, 8.198, 1.518], [4.992, 3.287, 0.573], [7.914, 5.245, 5.785], [7.457, 8.965, 2.61], [5.746, 4.905, 3.428], [4.876, 10.042, 0.671], [0.33, 6.694, 8.1]], "O": [[9.083, 9.393, 5.732], [0.402, 7.162, 6.116], [3.214, 0.866, 6.02], [1.122, 9.563, 0.233], [6.171, 3.112, 2.353], [6.145, 6.079, 5.045], [9.078, 3.374, 9.267], [0.535, 5.245, 9.815], [8.789, 10.211, 8.965], [6.312, 6.791, 9.669], [0.258, 2.534, 3.655], [9.1, 7.103, 9.23], [6.713, 2.527, 7.482], [6.35, 4.083, 9.7], [1.012, 0.012, 2.739], [3.284, 9.73, 2.077], [3.886, 3.521, 6.58], [4.126, 6.46, 3.482], [3.103, 0.462, 9.89], [4.325, 1.511, 1.237], [5.665, 1.04, 5.104], [3.628, 6.479, 6.175], [9.19, 8.058, 3.482], [4.054, 9.116, 4.961], [9.033, 3.46, 5.653], [9.265, 5.45, 4.183], [8.166, 1.143, 3.739], [5.086, 5.219, 1.376], [1.595, 8.148, 3.587], [3.668, 8.51, 10.292], [1.151, 3.405, 5.977], [0.935, 9.841, 5.531], [3.483, 9.241, 7.716], [6.575, 3.596, 4.9], [1.709, 5.201, 4.421], [0.091, 7.514, 1.241], [1.345, 0.438, 8.048], [1.496, 3.001, 8.814], [5.632, 8.246, 1.649], [4.056, 3.124, 9.223], [4.912, 0.9, 7.903], [3.928, 3.944, 3.663], [6.714, 5.156, 7.48], [7.175, 6.125, 2.62], [0.574, 1.946, 0.962], [2.231, 7.255, 8.87], [6.269, 0.06, 2.184], [6.543, 1.668, 0.086], [9.253, 1.51, 7.021], [8.053, 7.752, 1.061], [6.007, 9.652, 9.538], [2.965, 1.456, 3.495], [6.574, 8.575, 4.401], [4.23, 5.539, 8.656], [8.178, 7.113, 6.469], [2.579, 6.341, 1.022], [6.972, 10.408, 6.768], [1.704, 5.198, 7.584], [2.84, 3.705, 0.986], [0.316, 8.716, 8.484], [9.404, 5.147, 7.471], [5.617, 8.279, 6.872], [8.824, 10.158, 1.47], [8.615, 5.148, 0.674], [0.416, 4.823, 2.203], [8.734, 2.558, 1.559]], "Ti": [[0.113, 4.046, 4.475], [0.073, 8.288, 4.798], [7.382, 8.605, 6.018], [7.141, 1.693, 1.884], [4.716, 7.333, 4.966], [2.605, 4.916, 6.084], [2.164, 9.289, 9.046], [4.884, 10.174, 6.524], [6.277, 6.717, 0.997], [5.515, 3.904, 8.058]], "Zr": [[4.511, 7.543, 8.566], [2.966, 1.646, 8.117], [2.513, 4.899, 9.609], [8.018, 5.355, 9.154], [4.194, 2.308, 4.85], [2.343, 1.097, 1.402], [9.537, 8.811, 10.4], [6.984, 0.724, 8.753], [10.27, 3.25, 7.556]]}}, "run_times": ["melt and quench on the learned potential PET-MAD-S 1.6 (with VASP's single points, to correct its pressure), 6 runs (96 to 102 atoms): 3,322 to 6,301 s each on 4 vCPUs (AMD EPYC, Intel Xeon).", "r²SCAN+rVV10 relaxation in VASP, 6 runs (96 to 102 atoms): 297 to 2,349 s each on 16 vCPUs (AMD EPYC, Intel Xeon).", "r²SCAN response to a field in VASP, 4 runs (96 to 99 atoms): 990 to 2,357 s each on 16 vCPUs (AMD EPYC).", "r²SCAN+rVV10 force constants in VASP, 4 runs (96 to 99 atoms): 445 to 1,026 s each on 16 vCPUs (AMD EPYC, Intel Xeon).", "r²SCAN+rVV10 elastic constants in VASP, 6 runs (96 to 102 atoms): 810 to 2,292 s each on 16 vCPUs (AMD EPYC, Intel Xeon).", "HSE06 levels in VASP, 4 runs (96 to 99 atoms): 178 to 332 s each on 16 vCPUs (AMD EPYC, Intel Xeon).", "r²SCAN optical spectrum in VASP, 4 runs (96 to 99 atoms): 481 to 951 s each on 16 vCPUs (AMD EPYC, Intel Xeon)."]}